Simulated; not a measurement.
{"formula": "MgRuTeO6", "space_group": "P4_2nm", "property": "magnetic ordering temperature, exchange couplings and magnons", "method": {"name": "r²SCAN fit to collinear orders' energies, with a classical Monte Carlo", "program": "The DFT code and UppASD 6.0.2", "known_error": "On insulators in our tests, it came within a quarter of the measured ordering temperature for 8 of 17, and was mostly too high."}, "notes": ["The couplings are from the energies of collinear orders, with the relaxed crystal held. 14 runs were made, in cells of up to 36 atoms. The k-meshes have 50 to 100 points.", "The magnons are from linear spin-wave theory without anisotropy.", "The Curie–Weiss temperature is much rougher than an ordering temperature, and can have the wrong sign where couplings compete.", "A coupling's neighbours are the number of such pairs that an atom of its first site has, on average.", "With the same couplings, quantum spins S would have mean-field and Curie–Weiss temperatures (S + 1)/S times as large as these classical ones.", "The values leave out spin–orbit coupling.", "The remaining notes are on the crystal's structure and ground state.", "The magnetic orders were compared without spin–orbit coupling, which is strong on Ru, and can change which is lowest.", "r²SCAN can choose the wrong magnetic order, or give one to a crystal that really has none."], "caution": "Some of these results are doubtful; see the notes after them.", "structure": {"cell": {"a": 4.596, "c": 9.228}, "sites": [["Mg", "2a", 0, 0, 0], ["Ru", "2a", 0, 0, 0.3329], ["Te", "2a", 0, 0, 0.6661], ["O", "4c", 0.189, 0.189, 0.4996], ["O", "4c", 0.1971, 0.1971, 0.8248], ["O", "4c", 0.202, 0.202, 0.1661]], "relaxed_in": "r²SCAN", "starting_structure": "a calculated one from the Alexandria database"}, "values": {"neel_temperature_K": 22, "mean_field_temperature_K": 34, "curie_weiss_temperature_K": -69, "model_keeps_the_order": true, "magnon_bandwidth_meV": 11, "fastest_magnon_speed_km_per_s": 5.0, "slowest_magnon_speed_km_per_s": 3.7, "mean_spins_with_what_they_induce_μB": {"Ru": 2.0}, "chief_couplings": [{"pair": "Ru–Ru", "distance_Å": 4.6, "neighbours": 4, "spins": "opposed", "J_meV": -1.98}, {"pair": "Ru–Ru", "distance_Å": 5.64, "neighbours": 4, "spins": "opposed", "J_meV": -1.34}, {"pair": "Ru–Ru", "distance_Å": 5.64, "neighbours": 4, "spins": "parallel", "J_meV": -0.45}, {"pair": "Ru–Ru", "distance_Å": 6.5, "neighbours": 2, "spins": "parallel", "J_meV": -1.35}, {"pair": "Ru–Ru", "distance_Å": 9.23, "neighbours": 2, "spins": "opposed", "J_meV": -0.03}]}, "ground_state": {"method": "r²SCAN", "program": "dft", "energy_above_hull_meV_per_atom": 0, "magnetic_order": "antiferromagnetic"}, "notes_on_the_results": {"notes": ["They are fitted to E = −Σ J e·e over pairs of unit vectors, so a positive J favours parallel spins. There are 5 couplings, out to 9.2 Å, which take in those of longer bonds. The fit has no separate term for 3 bonds within that reach. The fit misses the energies by 0.03 meV per spin, where those energies span 13 meV per spin.", "All of one atom's couplings add up to: Ru +8.80 meV. In such a sum each counts as positive where it favours this order. In the model, parallel spins lie 13 meV per spin above this order, with the structure held.", "In the model this order is stable against every small turn, so no spiral, canting or other order lies lower.", "Couplings that oppose this order cancel 34% of those that favour it. The Monte Carlo's figure is sensitive to errors in that share.", "The remaining notes are on the crystal's structure and ground state.", "Without a U, the gap in r²SCAN of a compound with moments on an open d shell can be several times too narrow."]}, "run_times": {"this_property": ["r²SCAN single point, 12 runs (36 atoms, spin-polarised): from 15 s to 33 s (both of those: 50 k-points) on 16 vCPUs (AMD EPYC), summing to 4.8 min.", "r²SCAN single point, 2 runs (18 atoms, 100 k-points, spin-polarised): 27 to 38 s each on 4 vCPUs (AMD EPYC).", "UppASD, classical Heisenberg Monte Carlo temperature scan with the model's ground state and spin waves (4 spins and 32 couplings per cell, supercells of some thousands of spins): 25 s on 16 vCPUs (AMD EPYC).", "Together these used 87 vCPU-minutes."]}}